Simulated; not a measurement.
{"formula": "Ca4GeN4", "space_group": "P2_1/c", "property": "doping limits", "method": {"name": "r²SCAN supercells of the charged native defects, at one k-point, corrected for their size, and set against HSE06's band edges", "program": "VASP 6.6.1, with our DFT code for the band edges and the permittivity, and pydefect 0.10.1 for the correction", "known_error": "Where two crystals' limits differed by 0.75 eV or more, the one with the lower value had reached the higher measured carrier density in 26 of 26 p-type pairs, mostly against three oxides, and 36 of 47 n-type ones, and in wide gaps the limits can be too hopeful by 0.7 eV or more."}, "notes": ["The limits are from vacancies of Ca, Ge and N; interstitial Ca, Ge and N; the antisites N on Ca, N on Ge, Ca on N, Ge on N, Ge on Ca and Ca on Ge. Of the sites of Ca and N, only three each were calculated. Net charges are in brackets, with any spin. With its electrons paired, each is taken at its usual charges, or, if it has none, at growing charges of both signs, up to one that is too great for it, and beyond 4 only as far as its ions' full charges lead. Unpaired electrons are tried where one of those states has a level for them. A listed state needn't be the defect's stable one anywhere in the gap, and at a high charge may include carriers that the host traps beside it. The supercell has 72 atoms, and its images lie 11.0 Å apart. There, at one mean-value k-point, away from Γ, VASP relaxed 195 defect structures with PBEsol, and then, with r²SCAN, each defect's best at each charge that it held. A relaxation stops, often at its first step in the second functional, once it is predicted to gain under 4 meV more in the first or 8 meV in the second, and that gain is counted. One that runs out of steps may have up to 50 meV left. The size correction (after Kumagai and Oba) uses a static permittivity of 13.9 to 17.0 by axis.", "A limit is the Fermi level at which the first of these native defects costs nothing, and says nothing of whether a dopant dissolves or is shallow.", "The remaining notes are on the crystal's structure and ground state.", "The gap in r²SCAN is typically 20 to 30% too narrow, by our tests."], "structure": {"cell": {"a": 9.232, "b": 6.027, "c": 11.107, "beta": 116.35}, "sites": [["Ca", "4e", 0.0476, 0.0766, 0.3793], ["Ca", "4e", 0.155, 0.0837, 0.1547], ["Ca", "4e", 0.3533, 0.656, 0.2303], ["Ca", "4e", 0.4222, 0.2443, 0.4557], ["Ge", "4e", 0.2304, 0.6405, 0.4473], ["N", "4e", 0.0884, 0.7466, 0.5144], ["N", "4e", 0.1643, 0.0846, 0.8135], ["N", "4e", 0.3024, 0.612, 0.8839], ["N", "4e", 0.4036, 0.5188, 0.6096]], "relaxed_in": "r²SCAN", "starting_structure": "a measured one from the Crystallography Open Database"}, "values": {"host_band_gap_eV": 2.46, "p_type_limit_above_valence_band_eV": 0.82, "n_type_limit_below_conduction_band_eV": -0.64, "growth_for_these_limits": "the best for each doping"}, "ground_state": {"method": "r²SCAN", "program": "our DFT code", "energy_above_hull_meV_per_atom": 0, "magnetic_order": "none"}, "notes_on_the_results": {"notes": ["Aligned by the mean electrostatic potential, HSE06's valence-band top lies 0.52 eV below r²SCAN's, and its conduction-band bottom 0.10 eV above r²SCAN's, whose gap is 1.84 eV with the supercell's settings. The chemical potentials are bounded by the crystal's competing phases, calculated in our DFT code with r²SCAN at 0 K, and by N₂ at 1000 K and 1 bar, with free energies from CODATA and the NIST-JANAF tables. Any lower form of its own formula is ignored.", "p-type limit: 0.82 eV, counted from the valence-band top into the gap. With the Fermi level there, the N vacancy (2+, spin 1/2) costs nothing. This is in the growth that favours p-type doping most, with chemical potentials, counted from the elements at 0 K, of −0.90 eV for Ca, −1.20 eV for Ge and −1.03 eV for N, in equilibrium with N₂ gas at 1000 K and 1 bar and solid Ca₇GeN₆ from the Materials Project.", "In that growth, with the Fermi level at the valence-band top, the formation energies, in the order in which the donors would pin it, are −1.65 eV for the N vacancy (2+, spin 1/2), −0.82 eV for the N vacancy (+), −2.11 eV for the N vacancy (3+), −1.25 eV for Ca on N (4+, spin 1/2), −1.26 eV for Ca on N (5+), −0.66 eV for Ca on N (3+), −0.40 eV for interstitial Ca (2+), −0.43 eV for interstitial Ge (4+), 0.00 eV for interstitial N (2+, spin 1/2), −0.01 eV for Ge on N (5+), 0.02 eV for interstitial N (3+), 0.04 eV for Ge on Ca (2+), 0.25 eV for interstitial Ge (3+, spin 1/2), 0.59 eV for Ge on N (4+, spin 1/2), 0.69 eV for Ge on N (3+), 1.20 eV for N on Ge (4+, spin 1/2), 0.76 eV for interstitial Ge (2+), 0.44 eV for interstitial N (+, spin 1), 1.35 eV for N on Ge (3+), 1.04 eV for Ge on N (2+, spin 1/2), 1.31 eV for Ca on N (2+, spin 1/2), 3.38 eV for N on Ca (4+, spin 1/2), 2.82 eV for N on Ca (3+), 2.36 eV for N on Ge (2+, spin 1/2), 3.37 eV for N on Ca (2+, spin 1/2), 2.04 eV for Ge on N (+), 2.68 eV for N on Ge (+), 3.74 eV for Ca on N (+, spin 1) and 4.03 eV for N on Ca (+). Where a defect costs more at a greater charge, by these energies it never takes that charge with the Fermi level in the gap. Around the N vacancy (2+, spin 1/2), its nearest Ge (at first 1.88 Å away) moves about 0.05 Å outwards.", "n-type limit: −0.64 eV, counted from the conduction-band bottom into the gap, and so inside the band. Only with the Fermi level there would interstitial N (3−) cost nothing. This is in the growth that favours n-type doping most, with chemical potentials, counted from the elements at 0 K, of −0.72 eV for Ca, −0.84 eV for Ge and −1.30 eV for N, in equilibrium with solid Ca₇GeN₆ from the Materials Project and solid Ca₃GeN₃ from OQMD. The limit depends on how stable solid Ca₃GeN₃ really is, for which only a predicted structure was used.", "In that growth, with the Fermi level at the conduction-band bottom, the formation energies, in the order in which the acceptors would pin it, are 1.91 eV for interstitial N (3−), 1.46 eV for Ca on Ge (2−), 1.54 eV for the Ca vacancy (2−), 4.25 eV for N on Ca (5−), 1.72 eV for interstitial N (2−, spin 1/2), 3.71 eV for N on Ca (4−, spin 1/2), 4.04 eV for the Ge vacancy (4−), 1.22 eV for interstitial N (−), 3.91 eV for N on Ca (3−), 4.03 eV for the Ge vacancy (3−, spin 1/2), 1.42 eV for the N vacancy (−, spin 1), 4.47 eV for N on Ge (3−), 3.62 eV for N on Ca (2−, spin 1/2), 1.87 eV for Ge on N (−), 4.01 eV for N on Ge (2−, spin 1/2), 2.43 eV for Ca on Ge (−, spin 1/2), 2.86 eV for the Ca vacancy (−, spin 1/2), 4.20 eV for N on Ge (−), 4.83 eV for N on Ca (−, spin 1) and 6.58 eV for Ca on N (−). Where a defect costs more at a greater charge, by these energies it never takes that charge with the Fermi level in the gap. Interstitial N (3−) has 5 Ca at 2.19 to 2.56 Å.", "HSE06 often falls short in a gap this wide. DD-RSH-CAM, a hybrid whose exact exchange follows the crystal's screening in r²SCAN, puts the band edges 2.9 eV apart, by our DFT code and without spin–orbit coupling. With its edges in place of HSE06's, the same defects would give a p-type limit of 1.15 eV and an n-type limit of −0.52 eV. In our tests on four oxides and nitrides, published n-type limits lay within about 0.2 eV of DD-RSH-CAM's, and three p-type ones between the two hybrids'.", "Ge on N (7+) and Ge on N (6+) are left out, since each doesn't hold that charge here, and takes electrons from the valence band or from distant atoms. The N vacancy (3−), the N vacancy (2−), N on Ge (5−), N on Ge (4−), Ca on N (3−), Ca on N (2−), Ge on N (3−) and Ge on N (2−) are left out, since each doesn't hold that charge here, and gives electrons to the conduction band or to distant atoms. Whether a defect holds a charge was tested only in PBEsol or r²SCAN, so a state that is left out might be held with the Fermi level between r²SCAN's band edge and HSE06's. The n-type limit lies beyond r²SCAN's own band edge, so such a state could pin the Fermi level sooner. A hole or an electron in a wide orbital that is made of a band's own states is taken to move with that band's edge from r²SCAN to HSE06. The formation energies above include that change, which is 0.52 eV for N on Ca (4+, spin 1/2), 0.10 eV for Ca on N (+, spin 1) and 0.40 eV for Ca on N (−)."]}, "run_times": {"this_property": ["Our DFT code, r²SCAN single point (36 atoms, 16 k-points): 25 s on 4 vCPUs (Intel Xeon 6975P-C).", "Our DFT code, HSE06 single point (36 atoms, 16 k-points): 2.5 min on 32 vCPUs (Intel Xeon).", "Our DFT code, r²SCAN single point with band energies (36 atoms, 50 k-points, bands at 4 k-points): 47 s on 4 vCPUs (Intel Xeon 6975P-C).", "Our DFT code, r²SCAN DFPT Γ-point phonons, permittivity and Born charges with their ground state (36 atoms, 36 k-points, further k-points of its own for the field's response): 10 s on one H100 GPU.", "pydefect, finite-size charge corrections, 248 runs: 1 to 3 s each on 4 vCPUs, summing to 10 min.", "Our DFT code, r²SCAN DFPT permittivity and Born charges with their ground state (36 atoms, 36 k-points, further k-points of its own for the field's response): 7 s on one H100 GPU.", "Our DFT code, RPA@r²SCAN dielectric matrix at one q-point with its ground state (36 atoms, 2 k-points, 2,310 empty bands, 100 eV screening cutoff): 67 s on 16 vCPUs (AMD EPYC).", "Our DFT code, DD-RSH-CAM single point (36 atoms, 16 k-points): 2.8 min on 32 vCPUs (Intel Xeon).", "Its runs, timed or not, include those on the perfect crystal, and any on an element, but not those behind its hull of competing phases."]}}